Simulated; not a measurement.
{"formula": "Nb2NiRuSn2", "space_group": "I-42d", "property": "band gap", "method": {"name": "HSE06, without phonons or spin–orbit coupling, but for the values that name the coupling", "program": "dft", "known_error": "In our tests on eight compounds of Cr, Fe, Co or Ni without moments, HSE06's gap was always wider than the measured one, by 0.5 to 2.3 eV, about as much as it lay above plain r²SCAN's."}, "notes": ["In our tests on eight semiconductors of Ru or Ir, HSE06's gaps were 0.3 eV wider than measured on average, and r²SCAN's were the nearer in six.", "HSE06's band edges were sought on its k-mesh, at points where the ground state's bands lie at or near their edges, and where its own levels pointed to a narrower gap. So a place that symmetry doesn't fix is usually taken from those bands, and is only rough.", "The change that spin–orbit coupling makes to the gap is from HSE06 made self-consistent with it.", "Coordinates of k are in the reciprocal axes of the conventional cell."], "structure": {"cell": {"a": 6.085, "c": 12.134}, "sites": [["Nb", "8d", 0.2532, 0.25, 0.125], ["Ni", "4a", 0, 0, 0], ["Ru", "4b", 0, 0, 0.5], ["Sn", "8d", 0.7626, 0.25, 0.125]], "relaxed_in": "r²SCAN", "starting_structure": "a calculated one from the Open Quantum Materials Database"}, "values": {"band_gap_eV": 0.57, "gap_type": "indirect", "valence_top_at": "Γ", "conduction_bottom_at": "near k = (0, 0, 0.81)", "least_direct_gap_eV": 0.88, "least_direct_gap_at": "Γ", "band_gap_with_spin_orbit_eV": 0.57, "least_direct_gap_with_spin_orbit_eV": 0.87}, "ground_state": {"method": "r²SCAN", "program": "dft", "energy_above_hull_meV_per_atom": 0, "band_gap_eV": 0.36, "band_gap_with_spin_orbit_eV": 0.36, "magnetic_order": "none"}, "run_times": {"this_property": ["HSE06 single point with band energies, 2 runs (12 atoms): 35 s (16 k-points, bands at 1 k-point) and 68 s (75 k-points, bands at 7 k-points) on 16 vCPUs (AMD EPYC).", "HSE06+SOC single point with band energies (12 atoms, 16 k-points, bands at 1 k-point): 3.5 min on 16 vCPUs (AMD EPYC).", "Together these used 84 vCPU-minutes."]}}